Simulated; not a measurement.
{"formula": "K3Sb2Cl9", "space_group": "P-3m1", "property": "orbital make-up of the electronic states", "method": {"name": "r²SCAN+rVV10, with Löwdin's projections of the states", "program": "our DFT code", "known_error": "In our tests on 61 crystals, our DFT code and VASP agreed within 0.05 eV on a centre and 1 point on a share nine times in ten, but another choice of orbitals often changes a share by 10 to 60% of itself, and typically moves a centre by 0.1 eV, or by 0.3 for an early metal's d and 0.7 for a metal's p."}, "notes": ["Our DFT code projects the states on free atoms' orbitals, made orthogonal by Löwdin's method, and our own script averages over energy, so counts and shares are approximate.", "A shell's centre is the mean energy of the middle 80% of its filled states, over all its element's atoms, and its marks are the means around their 10% and 90% points. Its count includes its share of the bonds, so a formally empty shell has one too.", "Energies are from the valence-band top, and states are counted down to −17 eV. A shell may have gaps between its marks, so its centre is a mean and needn't be a level. Weight in a distant band can pull a mark far out, and the centre too.", "The shares of the highest filled and the lowest empty state are means over any states that are degenerate with them. Those within 0.3 eV can differ, since a flatter band nearby can outweigh that state.", "The rest of the states lies in shells that aren't named, such as most elements' outer s, or in no orbital, as between the atoms. Most metals' empty p shells aren't projected on, so their neighbours' counts and shares take in part of that weight.", "These states are calculated without spin–orbit coupling, which would split Sb 5p.", "The remaining notes are on the crystal's structure and ground state.", "The gap of a halide in r²SCAN+rVV10 is typically 25 to 35% too narrow, by our tests.", "With spin–orbit coupling a gap in r²SCAN+rVV10 is usually too narrow, so it needn't be nearer the real one than the gap without."], "caution": "The crystal's structure or ground state is in some doubt; see the notes after the results.", "values": {"filled_shells": {"K 3p": {"electrons_per_atom": 6.0, "centre_eV": -13.88, "lower_mark_eV": -14.0, "upper_mark_eV": -13.8}, "Sb 5s": {"electrons_per_atom": 1.9, "centre_eV": -7.83, "lower_mark_eV": -13.7, "upper_mark_eV": -0.7}, "Sb 5p": {"electrons_per_atom": 2.0, "centre_eV": null, "lower_mark_eV": null, "upper_mark_eV": -3.3}, "Cl 3p": {"electrons_per_atom": 5.5, "centre_eV": -3.21, "lower_mark_eV": -5.0, "upper_mark_eV": -2.2}}, "shares_within_0.3_eV_of_the_valence_band_top_percent": {"Cl 3p": 67, "Sb 5s": 29, "Sb 5p": 2, "the rest": 2}, "shares_within_0.3_eV_of_the_conduction_band_bottom_percent": {"Sb 5p": 66, "Cl 3p": 22, "Sb 5s": 1, "the rest": 12}, "shares_of_the_highest_filled_state_percent": {"Cl 3p": 68, "Sb 5s": 31, "the rest": 1}, "shares_of_the_lowest_empty_state_percent": {"Sb 5p": 68, "Cl 3p": 20, "the rest": 12}}, "structure": {"cell": {"a": 7.291, "c": 9.137}, "sites": [["K", "1a", 0, 0, 0], ["K", "2d", "1/3", "2/3", 0.349], ["Sb", "2d", "1/3", "2/3", 0.8065], ["Cl", "3e", 0.5, 0, 0], ["Cl", "6i", 0.1674, 0.8326, 0.6559]], "relaxed_in": "r²SCAN+rVV10", "starting_structure": "a calculated one from the Open Quantum Materials Database"}, "ground_state": {"method": "r²SCAN+rVV10", "program": "our DFT code", "energy_above_hull_meV_per_atom": 55, "magnetic_order": "none"}, "notes_on_the_results": {"notes": ["Part of Sb 5p lies far down, among the s bands, which pull its lower mark down to −15.6 eV, and can pull its centre too, which comes out at −6.44 eV, so neither is given as a value.", "The highest energy at which K 3p holds most of the states is −13.76 eV, and the next band begins 3.80 eV above that.", "The remaining notes are on the crystal's structure and ground state.", "Another structure of this formula, one built by analogy in space group P321, lies 10 meV per atom below the crystal."]}, "run_times": {"this_property": ["Our DFT code, r²SCAN+rVV10 single point with density of states (14 atoms, 48 k-points, 486-point k-mesh for the density of states): 25 s on 16 vCPUs (Intel Xeon)."]}}